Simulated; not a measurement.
{"subject": "Diffusion of one Cr adatom on bare TiN(100)", "series": ["Adatoms on bare TiN(100), in which the adatom changes", "Cr adatoms on bare faces of compounds and semiconductors, in which the substrate changes"], "substrate": "The cell has Ti₃₆N₃₆ and one adatom, in 8.96 × 8.96 Å at 90°, and is 21.9 Å high. The slab was cut from the bulk crystal, with 4 atomic layers. The lowest 2 are held at the bulk's places. Its lattice constants are r²SCAN+rVV10's. The clean slab was relaxed in each semilocal method, also from one random shake, which found nothing lower by over 0.02 eV.", "method": {"r²SCAN+rVV10": "Plane-wave PAW in the DFT code, with a cutoff of 510 eV (the middle of a smooth one), 4 × 4 k-points shifted off Γ, Gaussian smearing of 0.15 eV extrapolated to zero, and a dipole correction. Spin is collinear, with a free moment. Each site and saddle is converged to 0.03 eV/Å on DFT's own forces, and each saddle's DFT curvature along its path is negative or nearly zero, unless a doubt says otherwise. Forces had an SCF tolerance of 1e-6 eV an atom, which is looser than the default. Each energy had the default, and the program's search for lower electronic states.", "rev-vdW-DF2": "Converged in the same way in the same cell, with a cutoff of 510 eV. Its points began at r²SCAN+rVV10's, and it had no search of its own for other sites or paths.", "RPBE": "Converged in the same way in the same cell, with a cutoff of 510 eV. Its points began at r²SCAN+rVV10's, and it had no search of its own for other sites or paths.", "search": "The learned potential PET-OMat-S v1.0.0, corrected to this case's 13 r²SCAN+rVV10 points, proposed the structures. From 6 unlike places it found 2 sites and traced 2 paths between sites. Exchange with the surface's atoms isn't covered. Every energy here is DFT's, but which sites a saddle joins, and the stability of each point in other directions, rest on that corrected potential.", "left_out": "The energies have no zero-point or thermal part, and no spin–orbit coupling. The cell is neutral, and the surface has no defects but those named."}, "known_errors": ["Against 87 measured barriers on flat faces, mostly of metals, r²SCAN+rVV10's median error is 26% (0.08 eV), more often too high than too low, which misses our mark of 20%. Between cases that share an adatom or a substrate and differ by over 0.1 eV, it has the right order in 169 of 186 pairs, with a mean error of 47% of the mean difference. The measurements have errors too, and those of different laboratories sometimes differ severalfold. Only 9 of them aren't on metals (Ge(001), Si(001), TiO2(110), graphene), and there the median error is 31% (0.09 eV), or 26% in PBEsol.", "Against 26 measured adsorption energies of metal atoms, nearly all on metals, r²SCAN+rVV10's median error is 26% (0.53 eV; always guessing the measured median gives 15%), and it binds too strongly in 21. That misses our mark of 10%.", "A harder search from other starts, begun on another potential, was made for 19 random cases of this sort (4 slower ones, on the less symmetric faces above all, had not ended, and may do worse). It changed 1 of 18 barriers by over 0.03 eV (+0.12 eV), and 3 more had a value in only one of the searches. Rearranged structures are only met by chance, and it met one over 0.1 eV below the usual search's lowest in 4 of those cases. In one its lowest site was 0.1 eV (3%) lower.", "Thicker or wider slabs of this sort weren't tried with an adatom."], "meanings": "An adsorption energy is from the clean slab and the free atom, and is negative where the atom binds. A barrier for hopping is the highest saddle on the lowest route that was found from the adatom's lowest site to a copy of it, less that site's energy. A structure counts as rearranged, and not as a site, if an atom of the slab has left its place, or if the adatom lies over 2 Å below where it would touch the slab from above (by covalent radii).", "doubts": ["Some of these results are doubtful; see the notes after them."], "energies_eV": {"barrier for hopping, in the easiest direction": {"r²SCAN+rVV10": 0.272, "rev-vdW-DF2": 0.48, "RPBE": 0.345}, "adsorption energy": {"r²SCAN+rVV10": -1.271, "rev-vdW-DF2": -1.581, "RPBE": -0.893}}, "agreement_between_methods": ["The barrier for hopping spans 0.208 eV among these 3 methods, or 57% of their mean size.", "The adsorption energy spans 0.688 eV among these 3 methods, or 55% of their mean size.", "They agree on the sign of each energy that more than one of them gives."], "rates_per_second": {"about": "At 25, 100, 250 and 400 °C, for crossing one copy of that saddle from the site that its barrier counts from, by transition-state theory with no tunnelling or recrossing. Every method takes r²SCAN+rVV10's prefactors, which treat the adatom alone, on a held slab, as a quantum harmonic oscillator. The prefactors haven't been checked against measurements, and an error of 0.1 eV in a barrier changes a rate 49-fold at 25 °C and 5.6-fold at 400 °C.", "hopping, in the easiest direction": {"prefactor": "2.8e12, 2.8e12, 2.8e12, 2.8e12 (from vibrations of 2.2, 2.2 and 5.9 THz at the site, and 2.8 and 3.7 THz across the saddle)", "r²SCAN+rVV10": "7.1e7, 5.9e8, 6.7e9, 2.5e10", "rev-vdW-DF2": "2.2e4, 9.2e5, 6.6e7, 7.1e8", "RPBE": "4.2e6, 6.1e7, 1.3e9, 7.2e9", "fastest_over_slowest": "3.3e3, 6.4e2, 1.0e2, 36"}}, "routes_in_r²SCAN+rVV10": {"barrier for hopping, in the easiest direction": "Routes of this height span the whole plane. On the corrected potential one of them has 1 move, of 3.0 Å, and advances by (3.0, 0.0) Å."}, "sites_and_saddles_in_r²SCAN+rVV10": {"lowest site": {"nearest_neighbours_A": "1 N at 1.94, 4 Ti at 2.98", "height_over_the_clean_slab's_outermost_atom_A": 1.92, "most_displaced_atom_of_the_slab": "Ti, by 0.07 Å", "adatom's_Bader_charge_e": 0.14, "adatom's_Hirshfeld_moment_muB": 4.13, "cell's_moment_muB": 3.58, "change_in_the_work_function_eV": 0.42, "atoms_around_the_adatom_A": "Cr 0.00 0.00 0.00; N 0.00 0.00 -1.94; Ti -1.53 1.53 -2.04; Ti 1.53 1.53 -2.04; Ti -1.53 -1.53 -2.04; Ti 1.53 -1.53 -2.04; N 0.00 3.00 -1.95; N 3.00 0.00 -1.95; N -3.00 0.00 -1.95; N 0.00 -3.01 -1.95; Ti 0.00 0.00 -4.04"}, "saddle of the hop": {"energy_over_the_lowest_site_eV": 0.272, "nearest_neighbours_A": "1 N at 2.54, 1 N at 2.55, 2 Ti at 2.75", "height_over_the_clean_slab's_outermost_atom_A": 2.11, "most_displaced_atom_of_the_slab": "Ti, by 0.06 Å", "adatom's_Bader_charge_e": 0.18, "adatom's_Hirshfeld_moment_muB": 5.1, "cell's_moment_muB": 4.79, "change_in_the_work_function_eV": 0.5, "adatom's_rough_share_of_the_motion_along_the_path": 0.95, "atoms_around_the_adatom_A": "Cr 0.00 0.00 0.00; N -1.48 0.00 -2.07; N 1.49 0.00 -2.07; Ti 0.01 1.56 -2.26; Ti 0.01 -1.56 -2.26; N -1.49 2.99 -2.12; N -1.49 -3.00 -2.12; N 1.50 2.99 -2.12; N 1.50 -3.00 -2.12; Ti -2.98 1.50 -2.25; Ti -2.98 -1.50 -2.25; Ti 2.99 -1.50 -2.25; Ti 2.99 1.50 -2.25"}}, "clean_surface": {"work_function_eV": {"r²SCAN+rVV10": 2.79, "rev-vdW-DF2": 3.18, "RPBE": 2.71}, "top_layer's_d_band_centre_from_the_Fermi_level_eV": {"r²SCAN+rVV10": {"Ti": 0.83}}}, "free_atom": {"moment_muB": {"r²SCAN+rVV10": 6.0, "rev-vdW-DF2": 6.0, "RPBE": 6.0}}, "notes_on_the_results": {"doubts": ["For the lowest site and saddle of the hop, the program warned in r²SCAN+rVV10 that some electron density remains in the middle of the vacuum.", "For the clean slab, the program warned in r²SCAN+rVV10 that it couldn't rule out a lower magnetic state.", "For the lowest site and saddle of the hop, the program warned in rev-vdW-DF2 that some electron density remains in the middle of the vacuum.", "For the lowest site and saddle of the hop, the program warned in RPBE that some electron density remains in the middle of the vacuum."]}, "run_times": ["r²SCAN+rVV10 relaxation of a clean slab (72 atoms): 568 s on 16 vCPUs (AMD EPYC).", "search for sites and paths on the learned potential PET-OMat-S v1.0.0 (73 atoms): 55 s on 8 vCPUs (AMD EPYC).", "r²SCAN+rVV10 single points that steer the search in the DFT code, 4 runs (73 atoms): 182 to 489 s each on 16 vCPUs (Intel Xeon).", "search for sites and paths on the learned potential PET-OMat-S v1.0.0, corrected to the DFT points so far, 2 runs (73 atoms): 145 to 188 s each on 8 vCPUs (AMD EPYC).", "r²SCAN+rVV10 points that settle a minimum, and its search for lower states, in the DFT code (73 atoms): 1,050 s on 16 vCPUs (AMD EPYC 9755).", "r²SCAN+rVV10 points that settle a saddle, and its search for lower states, in the DFT code (73 atoms): 1,100 s on 16 vCPUs (Intel Xeon).", "r²SCAN+rVV10 single point of a clean slab, with the search for lower states, in the DFT code (72 atoms): 603 s on 16 vCPUs (AMD EPYC).", "r²SCAN+rVV10 states of a free atom in the DFT code (1 atoms): 31 s on 8 vCPUs (AMD EPYC).", "r²SCAN+rVV10 single points for the adatom's vibrations in the DFT code, 2 runs (73 atoms): 538 to 1,079 s each on 16 vCPUs (AMD EPYC, Intel Xeon 6975P-C).", "rev-vdW-DF2 relaxation of a clean slab, 2 runs (72 atoms): 22 to 269 s each on 16 vCPUs (AMD EPYC).", "rev-vdW-DF2 single point of a clean slab, with the search for lower states, in the DFT code (72 atoms): 230 s on 16 vCPUs (AMD EPYC).", "rev-vdW-DF2 states of a free atom in the DFT code (1 atoms): 26 s on 8 vCPUs (AMD EPYC).", "rev-vdW-DF2 points that settle a minimum, and its search for lower states, in the DFT code (73 atoms): 509 s on 16 vCPUs (Intel Xeon).", "rev-vdW-DF2 points that settle a saddle, and its search for lower states, in the DFT code (73 atoms): 638 s on 16 vCPUs (AMD EPYC).", "RPBE relaxation of a clean slab, 2 runs (72 atoms): 26 to 219 s each on 16 vCPUs (AMD EPYC).", "RPBE single point of a clean slab, with the search for lower states, in the DFT code (72 atoms): 207 s on 16 vCPUs (AMD EPYC).", "RPBE states of a free atom in the DFT code (1 atoms): 25 s on 8 vCPUs (AMD EPYC 9755).", "RPBE points that settle a minimum, and its search for lower states, in the DFT code (73 atoms): 377 s on 16 vCPUs (Intel Xeon 6975P-C).", "RPBE points that settle a saddle, and its search for lower states, in the DFT code (73 atoms): 1,723 s on 16 vCPUs (AMD EPYC)."]}